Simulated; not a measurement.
{"formula": "Ga7BN8", "space_group": "Cm", "property": "pair of antisites", "of": {"defect": "B and Ga on each other's sites", "charge": 0}, "method": {"name": "r²SCAN supercell, relaxed in a fixed cell", "program": "dft", "known_error": "It wasn't checked against measurement; in seven tests a larger cell changed it by up to 0.34 eV, and may change it by more where the two atoms aren't neighbours or leave their sites."}, "notes": ["Two nearby atoms of unlike elements, from among B and Ga, were exchanged in a supercell of 96 atoms that repeats every 10.1 Å, and all atoms were relaxed in the fixed cell.", "Only the neutral defect was calculated, though in a crystal with a gap a charged one may cost less.", "An element's sites are numbered in the order in which the structure lists them.", "The remaining notes are on the crystal's structure and ground state.", "The gap in r²SCAN is typically 20 to 30% too narrow, by our tests."], "structure": {"cell": {"a": 10.127, "b": 6.215, "c": 7.377, "beta": 133.1}, "sites": [["Ga", "2a", 0, 0, 0], ["Ga", "2a", 0.0972, 0, 0.6761], ["Ga", "2a", 0.5184, 0, 0.0025], ["Ga", "4b", 0.2661, 0.2506, 0.5136], ["Ga", "4b", 0.3446, 0.2446, 0.1737], ["B", "2a", 0.5934, 0, 0.6744], ["N", "2a", 0.3287, 0, 0.0038], ["N", "2a", 0.4301, 0, 0.6711], ["N", "2a", 0.792, 0, 0.9683], ["N", "2a", 0.9101, 0, 0.6752], ["N", "4b", 0.0777, 0.2775, 0.5267], ["N", "4b", 0.1548, 0.2452, 0.1754]], "relaxed_in": "r²SCAN", "starting_structure": "an ordered model of a disordered alloy, made by putting other elements into a structure from the Materials Project or the Crystallography Open Database and relaxing it with the learned potential PET-OMat"}, "values": {"energy_to_exchange_two_nearby_atoms_eV": -1.28}, "ground_state": {"method": "r²SCAN", "program": "dft", "energy_above_hull_meV_per_atom": 136, "magnetic_order": "none"}, "notes_on_the_results": {"notes": ["The cheapest pair is B–Ga1 (3.03 Å), whose exchange takes −1.28 eV. Since that is below zero, the crystal is lower with some atoms exchanged than in this order.", "The mean distance to the atoms that were nearest to each site goes from 1.68 to 1.97 Å with Ga on B's site (4 N) and from 1.92 to 1.63 Å with B on Ga1's site (4 N). The distances that shorten by 0.4 Å or more, to under 3.6 Å, are 2 Ga–N from 3.91 to 3.47 Å, 3 N–N from 3.10 to 2.67 Å and 2 N–N from 3.24 to 2.67 Å.", "The crystal's gap in r²SCAN is 2.54 eV, and the swap leaves no level deep in it, and no free electrons or holes.", "A learned potential (PET-OMat) gave DFT its first guesses, and found no other low minimum by pushing the atoms around this pair, leaving aside any in which it goes back. Also relaxed: B–Ga3 (2.99 Å), 0.02 eV higher; B–Ga2 (3.11 Å), 0.19 eV higher; B–Ga4 (3.07 Å), 0.34 eV higher; B–Ga4 (3.11 Å), 0.36 eV higher; B–Ga5 (3.12 Å), 0.67 eV higher; B–Ga5 (3.10 Å), 0.69 eV higher."]}, "run_times": {"this_property": ["The learned potential PET-OMat, relaxations of a supercell with an antisite pair (96 atoms, 7 defect positions): 52 s on 16 vCPUs (AMD EPYC).", "r²SCAN relaxation in a fixed cell, 8 runs (96 atoms, 6 k-points): from 27 s to 43 s (both of those: 4 steps) on 16 vCPUs (AMD EPYC), summing to 4.5 min.", "r²SCAN single point, 16 runs (96 atoms): from 34 s (6 k-points, spin-polarised) to 79 s (3×3×3 k-mesh) on 16 vCPUs (AMD EPYC), summing to 12 min.", "r²SCAN single point, 2 runs (16 atoms): 13 s (36 k-points) and 29 s (162 k-points) on 4 vCPUs (AMD EPYC).", "Together these used 4.7 vCPU-hours.", "Its runs, timed or not, include those on the perfect crystal."]}}